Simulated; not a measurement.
{"step": "AlH2(N(CH3)2)* → AlH2* + N(CH3)2*", "face": "NiAl(100)", "about": "Part of a network of reactions for the thermal atomic layer deposition of NiAl on itself. The slab was cut from the crystal at rev-vdW-DF2's lattice (a = 2.881 Å), and is 8.6 Å thick, with its lowest 57% of atoms held and Al outermost. In rev-vdW-DF2 its surface energy is 26% above that of the lowest face that was tried, (110), at chemical potentials midway between those of the film's equilibria with its two neighbouring solids. In rev-vdW-DF2's tests of this slab with Cl, CO and an adatom, a finer k-mesh than the energies' moved an energy of adsorption by up to 0.02 eV (1.4%), a wider cell (where the site was the same) by 0.007 eV (0.4%), and more held layers by 0.03 eV (1.9%), where the percentages are of those energies' mean size.", "method": "Plane-wave PAW DFT in our DFT code. rev-vdW-DF2 made the structures and vibrations, from starts that learned potentials proposed, and r²SCAN+rVV10, optB88-vdW and RPBE are single points on those structures. optB88-vdW is close kin to rev-vdW-DF2, so their agreement shows little, and RPBE has no dispersion, so it binds large fragments too weakly. A star marks what is adsorbed. Each fragment is alone in its cell on a clean face, where a film that grows is crowded and rough. Energies are electronic, with no zero-point energy unless they say so. The slab is Al48Ni36, with its lowest 48 atoms held, in a cell of 1.00 nm² by 25 Å, with a dipole correction. Its k-mesh is 2×2 shifted for structures and 3×3 shifted for energies, which are extrapolated from a Gaussian smearing of 0.2 eV. Each energy had a search for lower electronic states. rev-vdW-DF2's also tested for a magnet, and the other methods have spin only where it found one. Wavenumbers are with the slab held still, so by the reduced mass the stretch of a bond to one of its atoms is too low, by up to about half where that atom is much the lighter. Reactants and products are each at their lowest found, and apart, from runs that aren't among those timed here. Free molecules and solids were relaxed in rev-vdW-DF2 too, in cells and meshes of their own, and each method has one cutoff for them and the slab. Atoms count as bonded within 1.22 times the sum of their covalent radii plus 0.1 Å, and hollows of different stacking aren't told apart.", "search": "The learned potential PET-MAD began 18 scans and 40 guesses with the bonds half made, and refined the lowest, which it also tried at 24 other places. Another learned potential climbed from 32 copies of the lowest tops. DFT tried 4 of the lowest paths, and a lower one may exist. Moves between sites and conformers are taken to be faster than the step. One calculator jumped between all these structures, which is the likely cause of any warning on its trajectory's energy.", "known_errors": ["Against 15 barriers of small molecules on Ru, Rh, Ir and NiAl, derived from measurements (three are those of functionals that match molecular beams, one of them RPBE), the mean absolute error was 0.41 eV (46% of the mean size) in rev-vdW-DF2, 0.50 (55%) in r²SCAN+rVV10, 0.35 (39%) in optB88-vdW and 0.16 (18%) in RPBE. On average rev-vdW-DF2 put the 7 from the gas 0.56 eV (77%) too low, the 5 splittings on the surface 0.29 eV (31%) too low and the 3 recombinations 0.28 eV (22%) too high. In rev-vdW-DF2, 29 differences between them of over 0.2 eV (0.87 on average) were 58% off, and 86% had the right sign. So rev-vdW-DF2 missed our pass mark (0.2 eV and 25%, with differences under 50% off and 85% right in sign). RPBE met it. Trends between faces are barely tested. No measured case had a halogen, a precursor or a large ligand, or was on Mo or a silicide.", "In all 26 whole reactions that were checked against tabulated enthalpies (of metal halides, carbonyls and RuO₄), all four methods put the way from the gaseous precursor to the film too far uphill, by a mean 1.6 to 1.9 eV a molecule (47% to 57% of the mean size). Their spread doesn't show this error, and how it's shared among the steps is unknown.", "A random 162 steps were searched again on PET-MAD alone, about three times as hard and from another seed. In rev-vdW-DF2 its top was over 0.1 eV lower (about 14% of a typical barrier) in 24, and that much higher in 11. Only 10 of the lower ones were converged saddles that lead to the products, and those were at most 0.5 eV lower.", "As a test of the program alone, VASP made r²SCAN+rVV10 single points on the same structures for 1099 steps of smaller fragments without spin. Its barriers differed from our DFT code's by a mean 0.004 eV (0.6% of their mean size), and by at most 0.03."], "outcome": "The top is a saddle that was converged on DFT's forces, with a negative curvature along its mode. DFT relaxations from its two sides gave the structures before and after it. Those could stop at 0.05 eV/Å, so either may be a shelf and no true minimum.", "top_above_the_reactants_eV": {"rev-vdW-DF2": 0.88, "r²SCAN+rVV10": 1.04, "optB88-vdW": 0.88, "RPBE": 0.85, "range": "0.19 eV, 21% of their mean size (0.16 eV without RPBE)"}, "top_above_the_free_molecule_eV": {"rev-vdW-DF2": -2.21, "r²SCAN+rVV10": -2.43, "optB88-vdW": -2.19, "RPBE": -1.2, "range": "1.23 eV, 61% of their mean size (0.24 eV without RPBE)", "signs": "agree"}, "reaction_energy_eV": {"rev-vdW-DF2": 0.11, "r²SCAN+rVV10": 0.18, "optB88-vdW": 0.09, "RPBE": -0.1, "range": "0.28 eV, 233% of their mean size (0.09 eV without RPBE)", "signs": "differ, but only by RPBE's"}, "rates": {"about": "By transition-state theory, at kT/h over the highest in free energy of the top and the two sides, with no tunnelling, diffusion or count of equivalent paths. Where two fragments meet, a constant is per site, and is to be multiplied by both coverages. The adsorbate's atoms vibrate harmonically on a rigid slab, with imaginary modes and those under 50 cm⁻¹ raised to that, which understates the entropy of what is loosely bound.", "°C": [200, 300, 400], "forward": {"rev-vdW-DF2_zero_point_change_to_the_top_eV": -0.08, "rev-vdW-DF2_prefactor_over_the_top_at_300_°C_per_s": "2.1e+13", "log10_rate_constant_per_s": {"rev-vdW-DF2": [4.7, 6.2, 7.3], "r²SCAN+rVV10": [3.0, 4.9, 6.2], "optB88-vdW": [4.7, 6.3, 7.4], "RPBE": [5.1, 6.6, 7.6], "range": [2.1, 1.7, 1.4], "range_without_RPBE": [1.7, 1.4, 1.2]}}, "backward": {"rev-vdW-DF2_zero_point_change_to_the_top_eV": -0.01, "rev-vdW-DF2_prefactor_over_the_top_at_300_°C_per_s": "2.8e+12", "log10_rate_constant_per_s": {"rev-vdW-DF2": [4.3, 5.7, 6.7], "r²SCAN+rVV10": [3.4, 5.0, 6.1], "optB88-vdW": [4.1, 5.5, 6.5], "RPBE": [2.4, 4.1, 5.4], "range": [1.9, 1.6, 1.3], "range_without_RPBE": [0.9, 0.7, 0.6]}}, "from_the_gas": {"about": "Of an ideal gas that is trapped at every collision, and then either leaves or takes this step, on 15 sites a nm².", "collisions_per_site_and_s_at_10_Pa": [9400.0, 8600.0, 7900.0], "log10_chance_per_collision": {"rev-vdW-DF2": [0.0, 0.0, 0.0], "r²SCAN+rVV10": [0.0, 0.0, 0.0], "optB88-vdW": [0.0, 0.0, 0.0], "RPBE": [0.0, 0.0, 0.0], "range": [0.0, 0.0, 0.0], "range_without_RPBE": [0.0, 0.0, 0.0]}}}, "in_rev-vdW-DF2": {"apart": {"AlH2(N(CH3)2)*": "Al to 4 Al and 1 Ni; N to 1 Al; H to 1 Al (×2)", "AlH2*": "Al to 4 Al; H to 1 Al", "N(CH3)2*": "N to 2 Al"}, "along_the_path": {"before": {"eV_against_the_top_on_the_structures_mesh": -0.74, "parting_Al1–N6_Å": 2.0, "bonded": "Al to 4 Al and 1 Ni; N to 1 Al; H to 1 Al (×2)"}, "top": {"eV_against_the_top_on_the_structures_mesh": 0.0, "parting_Al1–N6_Å": 2.99, "bonded": "Al to 4 Al; N to 1 Al; H to 1 Al (×2)"}, "after": {"eV_against_the_top_on_the_structures_mesh": -0.38, "parting_Al1–N6_Å": 3.6, "bonded": "Al to 4 Al; N to 2 Al; H to 1 Al (×2)"}}, "at_the_top": {"bonds_to_the_slab_Å": {"Al1–Al(s)": [2.64, 2.74, 2.9, 2.94], "N6–Al(s)": [1.92], "H11–Al(s)": [1.71], "H12–Al(s)": [1.77]}, "own_bonds_Å": {"C2–N6": 1.47, "N6–C7": 1.46, "Al1–H11": 1.78, "Al1–H12": 1.78}, "bader_charge_e": -1.74, "bader_charges_e": {"Al1": 0.76, "C2": 0.32, "N6": -1.39, "C7": 0.32}, "work_function_eV": {"clean": 4.22, "with_it": 3.87}, "largest_move_of_a_slab_atom_Å": 0.18, "wavenumbers_cm-1": "142i 104 110 138 159 179 207 220 260 273 307 489 560 725 916 1019 1058 1099 1106 1110 1138 1158 1197 1335 1377 1385 1400 1411 1423 1443 2852 2855 2902 2906 2920 2954", "structure_Å": "Al1 0.00 0.00 1.86; C2 2.34 -2.18 2.75; H3 3.08 -1.59 2.18; H4 2.88 -3.02 3.23; H5 1.94 -1.53 3.55; N6 1.28 -2.70 1.88; C7 0.42 -3.55 2.71; H8 -0.44 -3.94 2.14; H9 0.98 -4.41 3.11; H10 0.00 -2.98 3.56; H11 -0.15 1.76 1.66; H12 1.75 0.27 1.74; Al(s) -0.21 1.96 -0.04; Al(s) 2.23 0.29 0.03; Al(s) -1.85 -0.62 0.08; Al(s) 0.71 -2.24 0.11"}}, "notes": ["No barrier was sought between the gas and its adsorbed state."], "run_times": ["a search for a fragment's poses with the learned potential PET-MAD (96 atoms): 478 s on 16 vCPUs (Intel Xeon).", "a search for a step's saddles with the learned potential PET-MAD (96 atoms): 828 s on 16 vCPUs (AMD EPYC).", "rev-vdW-DF2 search for a saddle and its ends in our DFT code, with the learned potential PET-MAD choosing the steps, 2 runs (96 atoms): 255 to 1,068 s each on 16 vCPUs (AMD EPYC).", "rev-vdW-DF2 relaxation of a slab in our DFT code (84 atoms): 53 s on 16 vCPUs (Intel Xeon).", "rev-vdW-DF2 single point on a slab in our DFT code, with a search for lower electronic states, 3 runs (84 to 96 atoms): 25 to 516 s each on 16 vCPUs (AMD EPYC, Intel Xeon).", "r²SCAN+rVV10 single point on a slab in our DFT code, with a search for lower electronic states, 2 runs (84 to 96 atoms): 210 to 214 s each on 16 vCPUs (Intel Xeon).", "optB88-vdW single point on a slab in our DFT code, with a search for lower electronic states, 2 runs (84 to 96 atoms): 37 to 44 s each on 16 vCPUs (AMD EPYC).", "RPBE single point on a slab in our DFT code, with a search for lower electronic states, 2 runs (84 to 96 atoms): 29 to 58 s each on 16 vCPUs (AMD EPYC, Intel Xeon).", "searches for saddles and their ends with a learned potential, and not DFT (96 atoms): 17 s on one shared H100.", "rev-vdW-DF2 force constants of an adsorbate by finite differences in our DFT code, 2 runs (96 atoms): 681 to 766 s each on 16 vCPUs (Intel Xeon)."]}